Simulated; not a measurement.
{"formula": "Fe2CrCl8", "space_group": "Cm", "property": "band gap", "method": {"name": "HSE06, without phonons or spin–orbit coupling", "program": "dft", "known_error": "In our tests on 44 magnetic insulators of 3d metals, HSE06 missed the measured gap, mostly an edge of absorption, by 0.7 eV on average, and was usually too wide."}, "notes": ["The least direct gap is taken within one spin.", "HSE06's band edges were sought on its k-mesh, at points where the ground state's bands lie at or near their edges, and where its own levels pointed to a narrower gap. So a place that symmetry doesn't fix is usually taken from those bands, and is only rough.", "Coordinates of k are in the reciprocal axes of the conventional cell.", "The remaining notes are on the crystal's structure and ground state.", "r²SCAN+U+rVV10 can choose the wrong magnetic order, or give one to a crystal that really has none.", "With a U, an order of the d orbitals can distort a crystal far more than it really does."], "caution": "The crystal's structure or ground state is in some doubt; see the notes after the results.", "values": {"band_gap_eV": 1.26, "gap_type": "indirect", "valence_top_at": "near k = (0, 0.33, 0.5)", "conduction_bottom_at": "near k = (0.8, 0, 0.2)", "least_direct_gap_eV": 1.35, "sizes_of_the_largest_moments_within_atomic_spheres_μB": {"Fe": 3.89, "Cr": 2.75, "Cl": 0.22}}, "structure": {"cell": {"a": 13.233, "b": 6.968, "c": 5.962, "beta": 90.12}, "sites": [["Fe", "2a", 0, 0, 0], ["Fe", "2a", 0.3252, 0, 0.1641], ["Cr", "2a", 0.1583, 0, 0.5754], ["Cl", "2a", 0.31, 0, 0.7773], ["Cl", "2a", 0.4849, 0, 0.2653], ["Cl", "2a", 0.8441, 0, 0.9026], ["Cl", "2a", 0.9994, 0, 0.3765], ["Cl", "4b", 0.086, 0.2363, 0.8214], ["Cl", "4b", 0.2234, 0.2355, 0.3433]], "relaxed_in": "r²SCAN+U+rVV10 (U = 2.5 eV on Fe and 1 eV on Cr)", "starting_structure": "a calculated one from the Alexandria database"}, "ground_state": {"method": "r²SCAN+U+rVV10", "program": "dft", "energy_above_hull_meV_per_atom": 114, "band_gap_eV": 0.84, "magnetic_order": "ferrimagnetic", "kind_of_order_is_decided_in_this_method": false}, "notes_on_the_results": {"notes": ["Both edges belong to the minority spin.", "The remaining notes are on the crystal's structure and ground state.", "The crystal's relaxation began in space group C2/m with 11 atoms in the primitive cell, and didn't keep that symmetry.", "The magnetic order is undecided, since the order that was lowest in rougher runs has no final run on this structure.", "The pattern of the opposed spins is in doubt, since the order that was lowest in rougher runs seems to lack a change of structure by which the ground state gained."]}, "run_times": {"this_property": ["HSE06 single point with band energies, 2 runs (11 atoms, 30 k-points, bands at 5 k-points, spin-polarised): 54 to 66 s each on 16 vCPUs (Intel Xeon).", "PBEsol+U single point, 2 runs (11 atoms, 15 k-points, spin-polarised): 7 to 8 s each on 4 vCPUs (AMD EPYC).", "PBEsol+U search for the lowest filling of the orbitals (11 atoms, 15 k-points, spin-polarised, light settings): 23 s on 4 vCPUs (AMD EPYC).", "Together these used 35 vCPU-minutes."]}}